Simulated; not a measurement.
{"formula": "IrVTe4", "space_group": "Cm", "property": "band gap", "method": {"name": "HSE06, without phonons or spin–orbit coupling", "program": "dft", "known_error": "In our tests HSE06 left no gap in two magnets that are measured to have one of about 1 eV or more."}, "notes": ["The calculation keeps the crystal's symmetry, so it could miss a gap that needs orbitals or charges to order, or atoms to pair.", "The remaining notes are on the crystal's structure and ground state.", "r²SCAN+rVV10 can give a metal moments that are too large, or that the real one lacks, and can choose the wrong order."], "values": {"band_gap_eV": 0.0}, "structure": {"cell": {"a": 13.589, "b": 3.854, "c": 6.26, "beta": 112.44}, "sites": [["Ir", "2a", 0, 0, 0], ["V", "2a", 0.4869, 0, 0.5936], ["Te", "2a", 0.0985, 0, 0.4654], ["Te", "2a", 0.3926, 0, 0.111], ["Te", "2a", 0.6373, 0, 0.9942], ["Te", "2a", 0.8488, 0, 0.5805]], "relaxed_in": "r²SCAN+rVV10", "starting_structure": "a calculated one from the Alexandria database"}, "ground_state": {"method": "r²SCAN+rVV10", "program": "dft", "energy_above_hull_meV_per_atom": 64, "band_gap_eV": 0.0, "band_gap_with_spin_orbit_eV": 0.0, "magnetic_order": "antiferromagnetic"}, "notes_on_the_results": {"notes": ["The remaining notes are on the crystal's structure and ground state.", "Another structure of this formula, one built by analogy with a form of TaIrTe₄, in space group Pmn2_1, lies 16 meV per atom below the crystal."]}, "run_times": {"this_property": ["HSE06 single point with band energies (12 atoms, 70 k-points, bands at 10 k-points, spin-polarised): 1.9 min on 16 vCPUs (AMD EPYC).", "HSE06 single point with band energies (12 atoms, 70 k-points, bands at 10 k-points, spin-polarised): 73 s on 32 vCPUs (AMD EPYC).", "PBEsol+U single point, 6 runs (12 atoms, 8 k-points, spin-polarised): 5 to 10 s each on 4 vCPUs (AMD EPYC), summing to 46 s.", "PBEsol+U search for the lowest filling of the orbitals (12 atoms, 8 k-points, spin-polarised, light settings): 19 s on 4 vCPUs (AMD EPYC).", "Together these used 73 vCPU-minutes."]}}